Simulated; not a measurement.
{"formula": "Cs2ScW3O12", "space_group": "R-3m", "property": "relaxed structure and formation energy", "method": {"name": "r²SCAN", "program": "dft", "known_error": "On oxides and halides in our tests, it missed measured formation enthalpies by 0.07 eV per atom and volumes by 1% on average. Its competing phases and elements may have used any of our builds. Put on one zero, their energies agreed within 0.13 meV per atom in nine of ten, but about one magnetic run in fifty ended in another state."}, "notes": ["A learned potential took the relaxation's first steps, and DFT finished it. No distortion of lower symmetry was looked for, except any that an order of spins or orbitals brings, so the crystal may be unstable against one.", "The values with spin–orbit coupling rest on a further run, with no atom moved and the spins started along c. All the others leave it out.", "The hull is built from a list of measured and predicted phases of these elements, in the same method. Most of those were relaxed by a learned potential and then loosely by DFT, which in a few left the potential's cell as it was.", "In our tests the cohesive energies of 22 transition metals missed by 0.4 eV per atom on average, and a compound carries its elements' errors in proportion.", "The states at the Fermi level are averaged over about 0.1 eV.", "A label such as O1 counts that element's sites, in the structure's order.", "The formation energy is relative to bcc Cs, hcp Sc (ferromagnetic in r²SCAN, unlike the real metal; the moments lower that metal by about 40 meV per Sc atom), bcc W and O₂ molecules.", "Our list of phases has no other structure of this formula, so none was compared.", "Without a U, r²SCAN can turn an insulating oxide or halide with moments into a metal.", "r²SCAN can give a metal moments that are too large, or that the real one lacks, and can choose the wrong order."], "caution": "Some of these results are doubtful; see the notes after them.", "values": {"formation_energy_eV_per_atom": -2.454, "energy_above_hull_meV_per_atom": 85, "cohesive_energy_eV_per_atom": 5.98, "band_gap_eV": 0.0, "states_at_fermi_level_per_eV_per_atom": 0.42, "unenhanced_sommerfeld_coefficient_mJ_per_K2_per_mol_of_atoms": 1.0, "density_g_per_cm3": 6.16, "volume_Å3_per_atom": 15.78, "magnetic_order": "ferromagnetic", "kind_of_order_is_decided_in_this_method": false, "net_moment_μB_per_formula_unit": 1.0, "formation_energy_with_spin_orbit_eV_per_atom": -2.445, "band_gap_with_spin_orbit_eV": 0.0, "states_at_fermi_level_with_spin_orbit_per_eV_per_atom": 0.43, "dimensions_of_bonding": 3, "is_polar": false, "nearest_neighbours_Å": {"W–O": 1.87, "Sc–O": 2.09, "Cs–O": 3.2}, "neighbours": {"Cs": "18 O at 3.20 to 3.80 Å", "Sc": "6 O at 2.09 Å [ScO₆ octahedron]", "W": "6 O (2 at 1.87 and 4 at 1.93 Å) [WO₆ octahedron]", "O1": "2 W at 1.93 Å (145° apart) and 3 Cs (1 at 3.35, 1 at 3.75 and 1 at 3.80 Å)", "O2": "1 W at 1.87 Å, 1 Sc at 2.09 Å (W–O–Sc 139°) and 3 Cs (1 at 3.20 and 2 at 3.73 Å)"}, "shortest_distances_of_other_pairs_Å": {"W–W": 3.67, "Sc–W": 3.71}, "lowest_mixture_of_other_formulas": [{"formula": "Cs6W11O36", "space_group": "R-3c", "share_of_atoms": 0.675, "formation_energy_eV_per_atom": -2.405}, {"formula": "Sc6WO12", "space_group": "R-3", "share_of_atoms": 0.176, "formation_energy_eV_per_atom": -3.56, "structure_is_from": "Alexandria"}, {"formula": "Cs2WO4", "space_group": "Pnma", "share_of_atoms": 0.121, "formation_energy_eV_per_atom": -2.377, "structure_is_from": "the Materials Project"}, {"formula": "O2", "space_group": "C2/m", "share_of_atoms": 0.028, "formation_energy_eV_per_atom": -0.028, "structure_is_from": "the Materials Project"}], "energy_above_that_mixture_meV_per_atom": 85}, "structure": {"cell": {"a": 7.345, "c": 18.236}, "sites": [["Cs", "6c", 0, 0, 0.373], ["Sc", "3a", 0, 0, 0], ["W", "9d", 0.5, 0, 0.5], ["O", "18h", 0.1228, 0.8772, 0.1833], ["O", "18h", 0.1333, 0.8667, 0.9329]], "relaxed_in": "r²SCAN", "before_relaxation": {"source": "a calculated one from the Alexandria database", "space_group": "R-3m", "cell": {"a": 7.462, "c": 18.51}, "sites": [["Cs", "6c", 0, 0, 0.3719], ["Sc", "3a", 0, 0, 0], ["W", "9d", 0.5, 0, 0.5], ["O", "18h", 0.1237, 0.8763, 0.1841], ["O", "18h", 0.1323, 0.8677, 0.9332]]}}, "notes_on_the_results": {"notes": ["Through its 6 O, Sc shares corners with 6 W. Through its 6 O, W shares corners with 2 Sc and 4 W (W–O–W 145°). That count leaves out Cs.", "The magnetic order is undecided, since a rougher run with opposed spins, which are slight within the atomic spheres, ended near or below parallel spins and wasn't followed up.", "Its Fermi level lies about 0.2 eV below a gap of about 2.7 eV, with 1 hole between them for every 18 atoms."]}, "run_times": {"relaxation_and_ground_state": ["The learned potential PET-MAD, first guess at the structure, which DFT may not use (18 atoms): 10 s on 4 vCPUs (Intel Xeon).", "r²SCAN single point, 3 runs (18 atoms): from 6 s (3×3×3 k-mesh, spin-polarised) to 16 s (98 k-points, spin-polarised, light settings) on 4 vCPUs, summing to 31 s.", "r²SCAN single point, 8 runs: from 9 s (18 atoms, 128 k-points, spin-polarised, light settings) to 1.7 min (36 atoms, 64 k-points, spin-polarised, light settings) on 16 vCPUs (Intel Xeon), summing to 5.0 min.", "r²SCAN relaxation (18 atoms, 5×5×5 k-mesh, spin-polarised, 5 steps): 21 s on 16 vCPUs (Intel Xeon).", "r²SCAN single point with band energies, 3 runs (18 atoms, 7×7×7 k-mesh, spin-polarised): from 22 s (bands at 8 k-points) to 26 s (bands at 101 k-points) on 16 vCPUs (Intel Xeon), summing to 71 s.", "r²SCAN single point with density of states (18 atoms, 4×4×4 k-mesh, 8×8×8 k-mesh for the density of states, spin-polarised): 14 s on 16 vCPUs (Intel Xeon).", "r²SCAN+SOC single point with density of states (18 atoms, 4×4×4 k-mesh, 8×8×8 k-mesh for the density of states): 43 s on 16 vCPUs (Intel Xeon).", "Together these used 2.0 vCPU-hours."]}}